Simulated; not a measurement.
{"formula": "Y2CoNi", "space_group": "P2_1/m", "property": "magnetocrystalline anisotropy and orbital moments", "method": {"name": "r²SCAN with spin–orbit coupling, in the projected form, by second variation, summed by tetrahedra", "program": "dft", "known_error": "On 20 ferromagnetic metals in our tests, given their measured structures and orders, it had the measured easy direction for 16 and the anisotropy constant within a factor of two for 10, but another order can reverse its sign. r²SCAN has no unique form for spins that can tilt. On 60 random magnets with small cells, in the DFT code but with smearing, older PAW data and coarser k-meshes, the spin–orbit part in its multicollinear form, which we trust less, differed from the projected form's by a median of 21%, and had the other sign for 6. In the projected form, second variation came within 10% of self-consistent runs for 56 of the 58 of those that had both."}, "notes": ["The anisotropy is for 0 K, and includes the dipolar energy. We haven't tested the orbital moments against measurements.", "An element's sites are numbered as they come in the structure.", "The remaining notes are on the crystal's structure and ground state.", "r²SCAN puts the magnetic metals Cr, Fe and Co too low in energy beside many of their compounds, so one that has been made can seem unstable, most of all where that element is among its competing phases.", "A non-collinear magnetic order, of which none was calculated, may be lower.", "r²SCAN can give a metal moments that are too large, or that the real one lacks, and can choose the wrong order."], "structure": {"cell": {"a": 5.769, "b": 3.822, "c": 7.902, "beta": 110.36}, "sites": [["Y", "2e", 0.2147, 0.25, 0.4294], ["Y", "2e", 0.2178, 0.25, 0.9285], ["Co", "2e", 0.6293, 0.25, 0.2812], ["Ni", "2e", 0.6272, 0.25, 0.7836]], "relaxed_in": "r²SCAN", "starting_structure": "a calculated one from the Alexandria database"}, "values": {"anisotropy_constant_MJ_per_m3": 0.26, "anisotropy_energy_meV_per_magnetic_atom": 0.13, "easy_axis": "[1 0 0.21]", "direction_is_clear_of_the_k_point_error": true, "orbital_moments_μB": {"spins along [1 0 0.21]": {"Y2": -0.004, "Co": 0.064, "Ni": 0.022}, "spins along [0.10 0 1]": {"Y2": -0.003, "Co": 0.063, "Ni": 0.023}}}, "ground_state": {"method": "r²SCAN", "program": "dft", "energy_above_hull_meV_per_atom": 51, "magnetic_order": "antiferromagnetic"}, "notes_on_the_results": {"notes": ["In the calculated order, spins are parallel out to 3.82 Å, and opposed in all of the Co–Co pairs at 4.58 Å and in all at 4.63 Å. The real crystal's pattern can be another.", "Spin–orbit coupling is added to the collinear state by second variation. In r²SCAN the spin moments within atomic spheres are Y2 ±0.08, Co ±1.36, Ni ±0.28 μB.", "The easiest direction is [1 0 0.21]. Spins along [0.10 0 1] cost 0.135 meV per magnetic atom more, and along b, the hardest, 0.136. The barrier between the first two is K = 0.265 MJ/m³, to within about 0.044 from the k-points and how they are summed.", "In meV per magnetic atom, the energy along [0.10 0 1] less that along [1 0 0.21] is made of +0.125 from spin–orbit coupling in second variation with smearing, +0.005 from removing the smearing and +0.004 from the dipolar fields between the atoms (without a sample's shape). Half the change in each element's spin–orbit energy is Y −0.021, Co +0.124, Ni +0.021. That splits what two elements cause together equally between them, and would add up to the first part if second order were exact.", "Orbital moments are means over a site's atoms, projected on orthogonalised (Löwdin) atomic orbitals, in second variation, and positive where parallel to the atom's spin.", "The dipolar part is summed over the spin density of the run without spin–orbit coupling. It leaves out each atom's field on itself, taking an atom to be all the points that lie nearest to it. With touching spheres as the atoms, it would be +0.005 meV per magnetic atom, in place of +0.004.", "In its projected form, r²SCAN sees the spin density only along the direction that is being tested, so a tilt of the spins away from that direction has no exchange field.", "The finest k-mesh has 2,160 points. The directions' energies are summed on it by tetrahedra, which have no smearing but converge more slowly with the k-mesh. The density, the spin and orbital moments and the elements' shares have a Gaussian smearing of 0.1 eV. The PAW data and the cutoff, of 561 eV, are the defaults of the DFT code."]}, "run_times": {"this_property": ["r²SCAN single point (8 atoms, 270 k-points, spin-polarised): 96 s on 4 vCPUs (Intel Xeon).", "NumPy and SciPy, dipolar sum over the spin density: 6 s on 4 vCPUs (Intel Xeon).", "r²SCAN single point with force-theorem magnetic anisotropy, continued from the converged state (8 atoms, 270 k-points, 2,160-point k-mesh for the non-self-consistent bands, spin-polarised): 13 min on 4 vCPUs (Intel Xeon).", "Together these used 57 vCPU-minutes."]}}